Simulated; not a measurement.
{"formula": "RuAsP", "space_group": "Pmn2_1", "property": "spontaneous polarisation and its reversal", "method": {"name": "r²SCAN, with a search for a non-polar structure from which the Berry phase could be followed, at 0 K", "program": "The DFT code, with our own scripts for that search", "known_error": "In our tests on eight crystals a second program repeated the reference's energy within about 4 meV per atom, but those references all had sound paths to their crystals, and lay less than 200 meV per atom above them."}, "notes": ["The reference was relaxed with its symmetry held, and is given with its own axes, origin and order of sites.", "The search went on to far references, which take a large shear, or a shift of over 1.2 Å for some atom or 0.56 Å as a root mean square.", "Of three far references that were found, DFT was given only the one that a learned potential, PET-OMat, chose after relaxing each itself. No value here is the potential's.", "References were sought only in the crystal's primitive cell. An antipolar order that needs a larger cell wasn't tried, and could lie far lower, even below the crystal."], "caution": "Some of these results are doubtful; see the notes after them.", "values": {"spontaneous_polarisation_μC_per_cm2": null, "switching_barrier_upper_bound_meV_per_atom": null, "polar_well_depth_upper_bound_meV_per_atom": null, "ideal_switching_field_upper_bound_MV_per_cm": null, "reference_energy_above_the_crystal_meV_per_atom": 621, "reference_structure": {"space_group": "Pmma", "cell": {"a": 6.94, "b": 2.868, "c": 4.796}, "sites": [["Ru", "2e", 0.25, 0, 0.1881], ["As", "2f", 0.25, 0.5, 0.6176], ["P", "2b", 0, 0.5, 0]]}}, "structure": {"cell": {"a": 2.947, "b": 5.284, "c": 6.049}, "sites": [["Ru", "2a", 0, 0.2332, 0], ["As", "2a", 0, 0.4119, 0.3769], ["P", "2a", 0, 0.0772, 0.6367]], "relaxed_in": "r²SCAN", "starting_structure": "a calculated one from the Open Quantum Materials Database"}, "ground_state": {"method": "r²SCAN", "program": "dft", "energy_above_hull_meV_per_atom": 6, "magnetic_order": "none"}, "notes_on_the_results": {"notes": ["No polarisation or barrier is given. The reference is a non-polar structure halfway to the reversed crystal, but it has no gap, or one under 0.15 eV, in r²SCAN (whose gaps are usually too narrow). Each atom is taken straight to a nearby place of its kind in the reversed copy, so routes on which a group turns far, and most on which layers slide, aren't tried.", "The reference lies so high that it says little of how firmly the crystal is polar, and no depth is given for the polar well.", "A far one, in space group C222_1, lies 809 meV per atom above the crystal. It gives no polarisation, since it has no gap, or one under 0.15 eV, in r²SCAN (whose gaps are usually too narrow).", "The remaining notes are on the crystal's structure and ground state.", "At its size, the gap in r²SCAN is typically 20 to 40% too narrow, by our tests, and can be under half the real one."]}, "run_times": {"this_property": ["r²SCAN relaxation, 3 runs (6 atoms): from 28 s (400 k-points, 5 steps) to 31 s (192 k-points, 11 steps) on 4 vCPUs (AMD EPYC), summing to 89 s.", "r²SCAN relaxation, 2 runs (6 atoms): 9 s (384 k-points, 8 steps) and 10 s (910 k-points, 7 steps) on 16 vCPUs.", "r²SCAN single point, 2 runs (6 atoms): 16 s (910 k-points) and 27 s (960 k-points) on 4 vCPUs (AMD EPYC).", "The learned potential PET-OMat, screening of polarisation-switching paths (6 atoms, 3 paths): 20 s on 4 vCPUs (AMD EPYC).", "Together these used 15 vCPU-minutes."]}}